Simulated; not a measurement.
{"formula": "KCeZnTe3", "space_group": "Cmcm", "property": "band gap", "method": {"name": "HSE06, without phonons or spin–orbit coupling", "program": "dft", "known_error": "We have no test on such magnets, and in our tests on 44 magnetic insulators of 3d metals HSE06 missed the measured gap by 0.7 eV on average."}, "notes": ["Whether the gap is direct is judged in the zone of the magnetic cell, which is twice as large as the crystal's primitive cell and folds its bands.", "Spin–orbit coupling, which is left out, splits a partly filled f shell, and may change this gap markedly.", "The remaining notes are on the crystal's structure and ground state.", "r²SCAN leaves the 4f electron of trivalent Ce at the Fermi level, which can make an insulator a metal. A partly filled 4f shell has several states in r²SCAN, and a calculation can end in one that is up to 0.1 eV per atom above the lowest.", "r²SCAN+rVV10 can choose the wrong magnetic order, or give one to a crystal that really has none."], "caution": "The crystal's structure or ground state is in some doubt; see the notes after the results.", "values": {"band_gap_eV": 2.25, "gap_type": "indirect", "least_direct_gap_eV": 2.31, "band_gap_with_spin_orbit_eV": null}, "structure": {"cell": {"a": 4.48, "b": 15.273, "c": 11.999}, "sites": [["K", "4c", 0, 0.251, 0.25], ["Ce", "4a", 0, 0, 0], ["Zn", "4c", 0, 0.5383, 0.25], ["Te", "4c", 0, 0.9307, 0.25], ["Te", "8f", 0, 0.363, 0.5698]], "relaxed_in": "r²SCAN+rVV10", "starting_structure": "a calculated one from the Open Quantum Materials Database"}, "ground_state": {"method": "r²SCAN+rVV10", "program": "dft", "energy_above_hull_meV_per_atom": 20, "band_gap_eV": 1.04, "band_gap_with_spin_orbit_eV": 0.99, "magnetic_order": "antiferromagnetic", "kind_of_order_is_decided_in_this_method": false}, "notes_on_the_results": {"notes": ["HSE06 with spin–orbit coupling isn't set up here for magnets. The change that the coupling makes in r²SCAN+rVV10 would leave a gap of 2.20 eV, but what it does to this partly filled shell there needn't hold in HSE06.", "The remaining notes are on the crystal's structure and ground state.", "The magnetic order is undecided, since the states that were compared may fill their orbitals differently."]}, "run_times": {"this_property": ["HSE06 single point with band energies (24 atoms, 12 k-points, bands at 6 k-points, spin-polarised): 24 min on 32 vCPUs (Intel Xeon)."]}}